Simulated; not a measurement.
{"material": "amorphous SiO₂/largely crystalline HfO₂ with an oxide layer of 75% Sc and 25% P", "family": "dipole layers between amorphous silica and largely crystalline hafnia", "design": {"dopant": "P", "codopant": "Sc", "share": 75}, "added_cations_1e14_per_cm2": {"P": 1.81, "Sc": 5.44}, "method": "Learned potentials made this structure. NEP89 quenched the two films, and PET-MAD relaxed them, and then, with every mass set to 25 u, melted the middle of the stack at 5000 K, held it at 3200 K for 4.5 ps, cooled it to 1400 K in 9 ps and then to 100 K, and relaxed it. r²SCAN at 500 eV (PAW, Γ point, dipole correction) then relaxed it for up to 12 steps, towards 0.12 eV/Å. Atoms tagged 0 stayed where the potentials put them, and those tagged 2 moved as one body. The undoped stacks' and crystalline oxides' values were calculated beforehand in the DFT code, with the same PAW files. A threshold shift is the vacuum step of a blank, which is the same stack with a layer of HfO₂, less this stack's. In trials with P alone, no chain of bonds joined the silica to the hafnia in 3 of 16 cells. The shift of such a cell is that of two separate faces with the oxide between them, and not of a bonded gate stack.", "check_against_measurements": "This method missed its check: for six elements, differences between mean shifts were 0.32 V off, where 0.25 was allowed and predicting no change gives 0.44. That supports a large change's direction, and not its size. The other quantities are unchecked. No measured shift was compared for P. Measured with Sc alone, in other stacks: −0.05 V for a whole film of its oxide, with fixed charge taken out (Adachi et al., ECS Transactions 11(4), 157, 2007).", "limits": "There is no silicon channel, gate metal or fixed charge, and the layer was put at the interface by hand. The potentials have no explicit long-range electrostatics. PET-MAD's energies favour large dipoles more than r²SCAN's do, so it probably exaggerates differences between layers. The slab's free faces can set its gap. The melt's height is fixed by an assumed volume for each oxide, which the added thickness mostly repeats.", "note": "This is one small glass. Its step scatters from glass to glass by 0.6 to 1.2 V, depending on the layer, so only the mean of many is a prediction. A state's shares are as the DFT code divides it among the atoms, and another division would give other shares.", "zero_of_the_shifts": "The blank only adds HfO₂ to HfO₂, which should shift nothing, yet its vacuum step lies 0.26 ± 0.05 V from that of the stack with no layer, for an unknown cause. So the zero of these shifts is unsure by about that much, and those from the blank were mostly more negative than the measured ones. This layer's mean shift is negative from the blank and positive from the stack with no layer, so the calculation doesn't show which way it moves a threshold.", "threshold_shift_of_all_cells_V": {"mean": -0.219, "standard_error": 0.077, "cells": 128, "mean_from_the_stack_with_no_layer": 0.046}, "r2SCAN": {"vacuum_step_hafnia_less_silica_eV": -1.139, "slab_gap_eV": 4.394, "highest_filled_state_shares": {"O": 0.94, "Si": 0.03, "Hf": 0.0, "P": 0.0, "Sc": 0.02}, "lowest_empty_state_shares": {"O": 0.35, "Si": 0.0, "Hf": 0.48, "P": 0.0, "Sc": 0.17}, "threshold_shift_V": -0.638, "largest_force_left_eV_per_angstrom": 0.043, "dopants": {"P": {"effective_coordination_number": 3.88, "oxygen_bond_angstrom": 1.533, "share_of_its_oxygens_on_Si": 0.38, "share_of_its_oxygens_on_Hf": 0.12}, "Sc": {"effective_coordination_number": 4.8, "oxygen_bond_angstrom": 2.069, "share_of_its_oxygens_on_Si": 0.39, "share_of_its_oxygens_on_Hf": 0.61}}, "Si_O_Si_bridges": 41, "oxygens_on_one_Si": 14, "O_O_bonds": 0}, "structure_from_the_learned_potentials": {"cell_angstrom": [10.5, 10.5, 30.0], "elements": "O O Si O Si Si Si O O O O Si O O O O O O O Si O Si O Si O Si Si O O Si O Si O O O O O Si O O Si O Si Si O O Si O O O O Si Si O O O Si O Si O O O O O O O O Si O Si Si O O O O O Hf O O Hf Hf Hf O O Hf O O O O O Hf O O Hf Hf Hf Hf O O O O O Hf O Hf O O O Hf O O O O O O O Hf Hf Hf Hf Hf O Hf Hf O O O O O O Hf O O Hf O O O Hf O O Hf O O O O O O O P O O Sc O O O Sc O P Sc O Sc Sc O O Sc O", "tags": "1010111001001001011010101001001001000011101110100000010011100111011000101121211111112112222112121211112112212112222211111121211111112111122111111111111111111111111111", "positions_angstrom": [[3.751, 1.658, 10.431], [4.858, 1.587, 7.94], [5.171, 7.084, 9.722], [4.294, 5.002, 7.018], [0.291, 2.929, 12.029], [3.412, 2.467, 11.802], [2.59, 9.726, 16.736], [9.667, 4.363, 6.422], [8.791, 8.791, 8.566], [1.876, 2.898, 11.733], [9.619, 6.216, 8.086], [8.195, 3.984, 7.043], [4.727, 6.3, 11.111], [8.882, 0.385, 5.471], [7.023, 5.058, 6.687], [7.833, 2.602, 10.96], [2.601, 3.229, 6.206], [3.703, 1.504, 13.115], [8.349, 5.275, 10.856], [2.325, 1.642, 6.307], [7.952, 2.457, 15.485], [7.65, 1.052, 6.317], [3.042, 0.227, 15.509], [9.894, 7.629, 8.822], [5.463, 9.852, 12.33], [5.708, 5.776, 7.275], [1.197, 8.036, 6.546], [10.364, 6.056, 12.513], [0.794, 8.129, 8.144], [0.125, 5.529, 6.992], [6.076, 8.242, 10.272], [8.999, 10.402, 8.571], [2.305, 1.253, 7.91], [1.204, 1.595, 14.006], [0.942, 1.291, 5.564], [7.701, 0.554, 7.869], [5.988, 5.991, 8.862], [3.509, 1.893, 8.817], [5.922, 0.903, 14.608], [8.059, 7.387, 12.306], [4.074, 5.513, 12.337], [0.524, 9.231, 5.694], [6.438, 10.348, 13.473], [2.693, 1.382, 14.438], [10.445, 3.662, 13.428], [8.339, 3.732, 8.64], [1.23, 6.264, 13.316], [3.242, 3.494, 8.826], [4.696, 9.592, 7.383], [5.389, 7.23, 6.613], [7.774, 2.646, 6.264], [4.857, 0.524, 6.682], [4.173, 8.086, 7.291], [10.214, 3.55, 10.632], [3.883, 7.493, 8.784], [3.593, 0.827, 5.698], [8.654, 3.83, 10.221], [1.733, 10.269, 17.96], [9.15, 6.544, 11.538], [1.544, 5.079, 7.652], [6.196, 0.616, 5.783], [9.955, 1.516, 12.194], [4.266, 3.87, 12.248], [9.975, 7.368, 10.397], [0.556, 6.672, 5.925], [8.952, 0.34, 10.137], [2.522, 5.869, 12.412], [10.387, 0.167, 6.051], [2.803, 8.039, 6.43], [2.924, 4.26, 7.421], [8.535, 1.207, 11.43], [10.269, 0.291, 7.661], [7.839, 2.814, 20.282], [8.43, 0.821, 21.702], [6.037, 4.504, 22.705], [5.573, 7.523, 18.683], [1.762, 6.25, 23.682], [5.002, 6.25, 21.278], [0.597, 4.504, 20.524], [1.496, 6.328, 19.997], [6.788, 0.975, 16.619], [1.055, 3.583, 15.097], [3.006, 1.038, 19.992], [8.457, 8.006, 21.689], [9.448, 1.001, 23.46], [5.484, 1.038, 18.552], [0.518, 1.146, 20.481], [6.036, 1.003, 22.713], [8.234, 2.751, 23.807], [3.092, 8.002, 23.644], [6.925, 6.256, 22.087], [8.411, 10.436, 15.664], [1.568, 8.637, 15.964], [1.763, 9.747, 23.686], [3.981, 7.961, 21.759], [6.926, 2.752, 22.088], [1.676, 2.822, 19.823], [8.232, 6.246, 23.802], [7.581, 6.213, 20.012], [3.137, 4.463, 19.949], [7.306, 9.53, 19.959], [0.534, 8.09, 20.417], [9.449, 4.502, 23.447], [5.206, 4.902, 18.16], [9.068, 3.046, 17.002], [3.088, 1.0, 23.633], [0.011, 2.744, 22.744], [1.833, 6.399, 17.977], [6.926, 9.754, 22.09], [8.432, 4.647, 21.772], [2.539, 6.267, 21.838], [8.231, 9.748, 23.813], [0.01, 6.249, 22.746], [0.01, 9.747, 22.755], [6.035, 8.003, 22.714], [0.723, 4.497, 24.52], [4.024, 4.515, 21.786], [3.96, 1.02, 21.752], [4.559, 2.974, 18.54], [9.118, 4.506, 19.875], [6.834, 6.096, 18.086], [0.039, 2.089, 16.06], [9.448, 8.002, 23.456], [9.018, 8.082, 19.68], [3.09, 4.503, 23.632], [2.681, 2.827, 18.073], [5.042, 2.773, 20.976], [2.533, 9.736, 21.801], [8.182, 1.458, 17.965], [6.525, 9.543, 17.121], [5.516, 9.565, 18.866], [4.981, 9.738, 21.045], [0.722, 1.002, 24.529], [9.078, 1.155, 19.754], [3.103, 7.851, 19.847], [9.916, 7.688, 15.383], [10.044, 6.262, 19.096], [1.762, 2.749, 23.68], [0.721, 7.996, 24.527], [9.835, 9.841, 19.171], [1.429, 9.938, 19.912], [10.118, 2.86, 18.914], [8.126, 4.537, 18.034], [2.578, 2.755, 21.835], [1.419, 5.557, 14.733], [7.778, 0.58, 12.739], [5.798, 4.579, 14.841], [4.066, 6.221, 15.906], [5.321, 5.991, 15.11], [1.312, 7.882, 13.627], [0.05, 9.856, 14.255], [6.187, 7.977, 12.236], [4.965, 6.395, 13.546], [8.435, 7.505, 17.663], [6.503, 6.71, 15.811], [9.537, 1.122, 14.527], [6.846, 8.912, 14.136], [0.538, 8.568, 14.785], [3.8, 6.891, 17.918], [3.85, 8.932, 17.35], [5.103, 2.773, 14.786], [0.028, 6.44, 17.057], [10.361, 4.591, 16.488], [3.046, 2.883, 15.094], [7.84, 8.565, 15.869], [5.361, 2.551, 16.662]]}, "structure_after_r2SCAN": {"cell_angstrom": [10.5, 10.5, 30.0], "elements": "O O Si O Si Si Si O O O O Si O O O O O O O Si O Si O Si O Si Si O O Si O Si O O O O O Si O O Si O Si Si O O Si O O O O Si Si O O O Si O Si O O O O O O O O Si O Si Si O O O O O Hf O O Hf Hf Hf O O Hf O O O O O Hf O O Hf Hf Hf Hf O O O O O Hf O Hf O O O Hf O O O O O O O Hf Hf Hf Hf Hf O Hf Hf O O O O O O Hf O O Hf O O O Hf O O Hf O O O O O O O P O O Sc O O O Sc O P Sc O Sc Sc O O Sc O", "tags": "1010111001001001011010101001001001000011101110100000010011100111011000101121211111112112222112121211112112212112222211111121211111112111122111111111111111111111111111", "positions_angstrom": [[3.735, 1.65, 10.421], [4.858, 1.587, 7.94], [5.183, 7.095, 9.703], [4.294, 5.002, 7.018], [0.258, 2.897, 12.029], [3.376, 2.47, 11.779], [2.519, 9.668, 16.655], [9.667, 4.363, 6.422], [8.791, 8.791, 8.566], [1.842, 2.897, 11.706], [9.619, 6.216, 8.086], [8.195, 3.984, 7.043], [4.748, 6.3, 11.079], [8.882, 0.385, 5.471], [7.023, 5.058, 6.687], [7.799, 2.595, 10.954], [2.601, 3.229, 6.206], [3.679, 1.486, 13.064], [8.315, 5.267, 10.829], [2.325, 1.642, 6.307], [7.877, 2.432, 15.372], [7.65, 1.052, 6.317], [2.982, 0.175, 15.442], [9.894, 7.629, 8.822], [5.4, 9.836, 12.255], [5.708, 5.776, 7.275], [1.197, 8.036, 6.546], [10.344, 5.972, 12.451], [0.794, 8.129, 8.144], [0.125, 5.529, 6.992], [6.104, 8.243, 10.235], [8.999, 10.402, 8.571], [2.305, 1.253, 7.91], [1.186, 1.591, 13.943], [0.942, 1.291, 5.564], [7.701, 0.554, 7.869], [5.988, 5.991, 8.862], [3.509, 1.893, 8.817], [5.854, 0.87, 14.534], [8.052, 7.36, 12.308], [4.05, 5.523, 12.281], [0.524, 9.231, 5.694], [6.371, 10.328, 13.4], [2.668, 1.352, 14.386], [10.379, 3.617, 13.424], [8.339, 3.732, 8.64], [1.217, 6.223, 13.223], [3.242, 3.494, 8.826], [4.696, 9.592, 7.383], [5.389, 7.23, 6.613], [7.774, 2.646, 6.264], [4.857, 0.524, 6.682], [4.173, 8.086, 7.291], [10.181, 3.517, 10.63], [3.883, 7.493, 8.784], [3.593, 0.827, 5.698], [8.631, 3.818, 10.222], [1.604, 10.195, 17.843], [9.129, 6.521, 11.517], [1.544, 5.079, 7.652], [6.196, 0.616, 5.783], [9.92, 1.483, 12.176], [4.23, 3.876, 12.213], [9.96, 7.365, 10.394], [0.556, 6.672, 5.925], [8.962, 0.347, 10.123], [2.501, 5.895, 12.28], [10.387, 0.167, 6.051], [2.803, 8.039, 6.43], [2.924, 4.26, 7.421], [8.5, 1.194, 11.409], [10.269, 0.291, 7.661], [7.735, 2.756, 20.166], [8.319, 0.758, 21.58], [5.926, 4.431, 22.581], [5.492, 7.484, 18.587], [1.651, 6.178, 23.558], [4.897, 6.174, 21.157], [0.5, 4.44, 20.43], [1.38, 6.274, 19.904], [6.709, 0.941, 16.533], [1.035, 3.547, 15.062], [2.902, 0.961, 19.86], [8.345, 7.937, 21.573], [9.336, 0.929, 23.336], [5.39, 1.002, 18.436], [0.413, 1.1, 20.376], [5.924, 0.931, 22.588], [8.122, 2.679, 23.682], [2.981, 7.929, 23.519], [6.814, 6.184, 21.963], [8.345, 10.404, 15.576], [1.574, 8.527, 15.872], [1.651, 9.675, 23.561], [3.882, 7.889, 21.65], [6.815, 2.68, 21.963], [1.565, 2.765, 19.693], [8.12, 6.173, 23.678], [7.474, 6.151, 19.904], [3.059, 4.374, 19.819], [7.211, 9.475, 19.852], [0.424, 8.042, 20.312], [9.338, 4.429, 23.323], [5.104, 4.88, 18.043], [8.99, 3.028, 16.884], [2.977, 0.927, 23.509], [-0.1, 2.671, 22.62], [1.73, 6.324, 17.89], [6.815, 9.681, 21.966], [8.316, 4.577, 21.654], [2.442, 6.185, 21.725], [8.12, 9.675, 23.689], [-0.101, 6.177, 22.622], [-0.102, 9.675, 22.631], [5.924, 7.931, 22.59], [0.611, 4.424, 24.396], [3.918, 4.441, 21.672], [3.848, 0.95, 21.631], [4.447, 2.938, 18.42], [9.022, 4.454, 19.767], [6.74, 6.057, 17.981], [-0.029, 2.048, 15.993], [9.336, 7.929, 23.332], [8.916, 8.043, 19.576], [2.979, 4.431, 23.508], [2.574, 2.765, 17.936], [4.94, 2.697, 20.857], [2.425, 9.664, 21.678], [8.105, 1.436, 17.852], [6.457, 9.506, 17.027], [5.41, 9.53, 18.746], [4.873, 9.665, 20.918], [0.611, 0.929, 24.405], [8.982, 1.11, 19.638], [3.002, 7.75, 19.742], [9.878, 7.651, 15.301], [9.941, 6.207, 19.02], [1.65, 2.676, 23.556], [0.61, 7.924, 24.403], [9.734, 9.797, 19.064], [1.314, 9.89, 19.801], [10.028, 2.821, 18.804], [8.037, 4.504, 17.92], [2.47, 2.68, 21.712], [1.457, 5.482, 14.611], [7.721, 0.544, 12.681], [5.69, 4.594, 14.794], [3.996, 6.282, 15.834], [5.245, 6.012, 15.051], [1.245, 7.842, 13.53], [0.071, 9.847, 14.253], [6.174, 7.96, 12.197], [4.908, 6.414, 13.491], [8.364, 7.461, 17.567], [6.445, 6.71, 15.729], [9.494, 1.091, 14.468], [6.776, 8.895, 14.06], [0.515, 8.52, 14.718], [3.708, 6.827, 17.871], [3.777, 8.907, 17.31], [5.085, 2.763, 14.691], [-0.079, 6.405, 16.993], [10.293, 4.574, 16.375], [3.032, 2.84, 15.05], [7.79, 8.54, 15.791], [5.303, 2.539, 16.568]]}, "run_times": ["melt and quench of 2 cells with the learned potential PET-MAD, 64 runs (166 atoms): 2,189 to 5,757 s each on 4 vCPUs (AMD EPYC, Intel Xeon).", "r²SCAN relaxation, 128 runs (166 atoms): 149 to 872 s each on 16 vCPUs (AMD EPYC, Intel Xeon).", "HSE06 single point, 4 runs (166 atoms): 520 to 951 s each on 16 vCPUs (AMD EPYC, Intel Xeon)."]}